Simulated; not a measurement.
{"formula": "La6AgIn3", "space_group": "P2_1/m", "property": "relaxed structure and formation energy", "method": {"name": "r²SCAN", "program": "dft", "known_error": "On alloys and other crystals with few anions or none in our tests, it missed measured formation enthalpies by 0.05 eV per atom and volumes by 1.5% on average. Its competing phases and elements may have used any of our builds. Put on one zero, their energies agreed within 0.13 meV per atom in nine of ten, but about one magnetic run in fifty ended in another state."}, "notes": ["The hull is built from a list of measured and predicted phases of these elements, in the same method. Most of those were relaxed by a learned potential and then loosely by DFT, which in a few left the potential's cell as it was.", "In our tests the cohesive energies of 22 transition metals missed by 0.4 eV per atom on average, and a compound carries its elements' errors in proportion.", "The states at the Fermi level are averaged over about 0.1 eV.", "A label such as La1 counts that element's sites, in the structure's order.", "The formation energy is relative to double hcp La, fcc Ag and tetragonal In.", "Our list of phases has no other structure of this formula, so none was compared."], "values": {"formation_energy_eV_per_atom": -0.444, "energy_above_hull_meV_per_atom": 48, "cohesive_energy_eV_per_atom": 3.81, "band_gap_eV": 0.0, "states_at_fermi_level_per_eV_per_atom": 0.87, "unenhanced_sommerfeld_coefficient_mJ_per_K2_per_mol_of_atoms": 2.04, "density_g_per_cm3": 6.84, "volume_Å3_per_atom": 31.21, "magnetic_order": "none", "dimensions_of_bonding": 3, "is_polar": false, "nearest_neighbours_Å": {"La–La": 3.13, "La–Ag": 3.23, "La–In": 3.28}, "neighbours": {"La1": "7 In at 3.35 to 3.62 Å and 5 La at 3.60 to 4.01 Å", "La2": "4 In (1 at 3.28, 2 at 3.54 and 1 at 3.56 Å), 3 Ag (2 at 3.38 and 1 at 3.40 Å) and 7 La at 3.71 to 4.11 Å", "La3": "8 La at 3.13 to 4.11 Å and 3 In (2 at 3.39 and 1 at 3.50 Å)", "La4": "6 La at 3.13 to 3.83 Å, 1 Ag at 3.23 Å and 4 In (2 at 3.35, 1 at 3.37 and 1 at 3.64 Å)", "La5": "3 Ag (2 at 3.30 and 1 at 3.32 Å), 4 In (1 at 3.39, 2 at 3.48 and 1 at 3.99 Å) and 7 La at 3.77 to 4.01 Å", "La6": "1 Ag at 3.28 Å, 5 In (2 at 3.31, 2 at 3.43 and 1 at 3.50 Å) and 4 La (2 at 3.71 and 2 at 3.76 Å)", "Ag": "8 La at 3.23 to 3.40 Å [cube]", "In1 and In3": "8 La at 3.28 to 3.58 Å and 2 In at 3.59 Å", "In2": "11 La at 3.35 to 3.99 Å and 1 In at 3.94 Å"}, "shortest_distances_of_other_pairs_Å": {"Ag–Ag": 3.92}, "lowest_mixture_of_other_formulas": [{"formula": "La5In3", "space_group": "I4/mcm", "share_of_atoms": 0.8, "formation_energy_eV_per_atom": -0.547, "structure_is_by_analogy": true}, {"formula": "LaAg", "space_group": "Pnma", "share_of_atoms": 0.2, "formation_energy_eV_per_atom": -0.268, "structure_is_by_analogy": true}], "energy_above_that_mixture_meV_per_atom": 48}, "structure": {"cell": {"a": 9.828, "b": 5.461, "c": 12.15, "beta": 106.84}, "sites": [["La", "2e", 0.036, 0.25, 0.4145], ["La", "2e", 0.2563, 0.25, 0.0031], ["La", "2e", 0.375, 0.25, 0.3568], ["La", "2e", 0.4134, 0.25, 0.6221], ["La", "2e", 0.6496, 0.25, 0.184], ["La", "2e", 0.8382, 0.25, 0.8264], ["Ag", "2e", 0.5418, 0.25, 0.8987], ["In", "2e", 0.1273, 0.25, 0.7217], ["In", "2e", 0.731, 0.25, 0.5251], ["In", "2e", 0.964, 0.25, 0.1212]], "relaxed_in": "r²SCAN", "before_relaxation": {"source": "a calculated one from the Alexandria database", "space_group": "P2_1/m", "cell": {"a": 9.771, "b": 5.493, "c": 12.141, "beta": 107.31}, "sites": [["La", "2e", 0.0407, 0.25, 0.4156], ["La", "2e", 0.2537, 0.25, 0.0036], ["La", "2e", 0.372, 0.25, 0.3556], ["La", "2e", 0.4164, 0.25, 0.6251], ["La", "2e", 0.6542, 0.25, 0.1913], ["La", "2e", 0.8361, 0.25, 0.8246], ["Ag", "2e", 0.5392, 0.25, 0.9056], ["In", "2e", 0.1241, 0.25, 0.7195], ["In", "2e", 0.7314, 0.25, 0.523], ["In", "2e", 0.9643, 0.25, 0.1209]]}}, "notes_on_the_results": {"notes": ["DFT reaches this structure both by itself and after a learned potential has taken the relaxation's first steps. No distortion of lower symmetry was looked for, except any that an order of spins or orbitals brings, so the crystal may be unstable against one.", "No lower state came from starting with parallel or opposed spins."]}, "run_times": {"relaxation_and_ground_state": ["The learned potential PET-MAD, first guess at the structure, which DFT may not use (20 atoms): 14 s on 4 vCPUs (AMD EPYC).", "r²SCAN single point, 2 runs (20 atoms, 18 k-points, spin-polarised): 1.8 to 1.9 min each on 4 vCPUs (Intel Xeon).", "r²SCAN single point, 18 runs (20 atoms): from 10 s (60 k-points, light settings) to 62 s (60 k-points, spin-polarised, light settings) on 16 vCPUs, summing to 12 min.", "r²SCAN relaxation, 2 runs (20 atoms): 30 s (30 k-points, 7 steps) and 33 s (60 k-points, 9 steps) on 16 vCPUs (AMD EPYC).", "r²SCAN single point with band energies (20 atoms, 72 k-points, bands at 119 k-points): 43 s on 16 vCPUs (AMD EPYC).", "Together these used 3.8 vCPU-hours."]}}